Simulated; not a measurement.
{"material": "amorphous SiO₂/largely crystalline HfO₂ with an oxide layer of 75% B and 25% Ag", "family": "dipole layers between amorphous silica and largely crystalline hafnia", "design": {"dopant": "Ag", "codopant": "B", "share": 75}, "added_cations_1e14_per_cm2": {"Ag": 1.81, "B": 5.44}, "method": "Learned potentials made this structure. NEP89 quenched the two films, and PET-MAD relaxed them, and then, with every mass set to 25 u, melted the middle of the stack at 5000 K, held it at 3200 K for 4.5 ps, cooled it to 1400 K in 9 ps and then to 100 K, and relaxed it. r²SCAN at 500 eV (PAW, Γ point, dipole correction) then relaxed it for up to 12 steps, towards 0.12 eV/Å. Atoms tagged 0 stayed where the potentials put them, and those tagged 2 moved as one body. The undoped stacks' and crystalline oxides' values were calculated beforehand in the DFT code, with the same PAW files. A threshold shift is the vacuum step of a blank, which is the same stack with a layer of HfO₂, less this stack's.", "check_against_measurements": "This method missed its check: for six elements, differences between mean shifts were 0.32 V off, where 0.25 was allowed and predicting no change gives 0.44. That supports a large change's direction, and not its size. The other quantities are unchecked. No measured shift was compared for Ag. No measured shift was compared for B.", "limits": "There is no silicon channel, gate metal or fixed charge, and the layer was put at the interface by hand. The potentials have no explicit long-range electrostatics. PET-MAD's energies favour large dipoles more than r²SCAN's do, so it probably exaggerates differences between layers. The slab's free faces can set its gap. The melt's height is fixed by an assumed volume for each oxide, which the added thickness mostly repeats.", "note": "This is one small glass. Its step scatters from glass to glass by 0.6 to 1.2 V, depending on the layer, so only the mean of many is a prediction. A state's shares are as the DFT code divides it among the atoms, and another division would give other shares.", "zero_of_the_shifts": "The blank only adds HfO₂ to HfO₂, which should shift nothing, yet its vacuum step lies 0.26 ± 0.05 V from that of the stack with no layer, for an unknown cause. So the zero of these shifts is unsure by about that much, and those from the blank were mostly more negative than the measured ones.", "threshold_shift_of_all_cells_V": {"mean": -0.613, "standard_error": 0.095, "cells": 127, "mean_from_the_stack_with_no_layer": -0.352}, "r2SCAN": {"vacuum_step_hafnia_less_silica_eV": -1.373, "slab_gap_eV": 3.838, "highest_filled_state_shares": {"O": 0.46, "Si": 0.01, "Hf": 0.02, "B": 0.01, "Ag": 0.5}, "lowest_empty_state_shares": {"O": 0.45, "Si": 0.01, "Hf": 0.4, "B": 0.01, "Ag": 0.13}, "threshold_shift_V": 0.357, "largest_force_left_eV_per_angstrom": 0.799, "dopants": {"Ag": {"effective_coordination_number": 4.88, "oxygen_bond_angstrom": 2.413, "share_of_its_oxygens_on_Si": 0.45, "share_of_its_oxygens_on_Hf": 0.64}, "B": {"effective_coordination_number": 2.94, "oxygen_bond_angstrom": 1.375, "share_of_its_oxygens_on_Si": 0.44, "share_of_its_oxygens_on_Hf": 0.5}}, "Si_O_Si_bridges": 43, "oxygens_on_one_Si": 11, "O_O_bonds": 0}, "structure_from_the_learned_potentials": {"cell_angstrom": [10.5, 10.5, 29.0], "elements": "O Si O O O Si Si Si Si O O Si O O O O Si O O O O O O Si O Si O O O O O Si O O O O Si O O Si O O Si O Si Si O O O Si Si Si Si O Si Si O Si O O O Si Si O O O O O O O O O O Hf O O O Hf Hf Hf O O O Hf O O O O Hf Hf Hf Hf O Hf Hf O O O O O Hf Hf O O O Hf Hf Hf O O O O O O O Hf O O O O O O O Hf O O Hf Hf Hf O O Hf O O O O Hf O O O O O O Hf O B O B O O B B O B O Ag O B Ag O O O", "tags": "100111011111110000011000110101110111101010111000010100011101000001110001222211122121211111112122112221212221222211121112211212122111221122112212111111111111111111", "positions_angstrom": [[1.274, 6.588, 12.589], [4.524, 10.298, 6.094], [1.972, 4.996, 6.64], [3.564, 0.123, 10.206], [1.821, 4.767, 10.867], [4.174, 3.382, 13.288], [3.104, 3.962, 7.211], [10.134, 6.375, 12.361], [4.821, 8.199, 11.315], [1.074, 8.517, 10.527], [9.21, 6.952, 13.525], [1.847, 10.496, 13.381], [4.267, 2.121, 12.24], [7.624, 2.504, 10.386], [4.598, 0.019, 7.732], [3.506, 0.895, 5.431], [0.924, 6.164, 7.106], [7.426, 4.479, 6.488], [9.435, 8.549, 8.804], [10.374, 4.707, 12.536], [5.063, 9.299, 12.474], [1.912, 10.171, 7.036], [0.801, 6.593, 8.675], [9.848, 1.529, 6.439], [1.952, 9.051, 12.703], [8.348, 7.94, 14.523], [3.828, 8.836, 5.87], [8.867, 1.2, 12.546], [4.62, 3.964, 6.544], [3.841, 6.777, 18.437], [4.423, 4.653, 10.908], [0.009, 7.627, 9.679], [3.237, 8.404, 8.389], [6.587, 0.383, 11.621], [5.395, 4.472, 13.139], [2.7, 4.128, 13.229], [3.21, 1.39, 11.17], [7.57, 10.186, 7.688], [6.84, 7.348, 14.464], [2.565, 8.672, 6.915], [0.364, 0.189, 14.026], [9.697, 3.078, 6.845], [7.965, 1.104, 11.174], [5.606, 6.865, 11.775], [5.661, 5.268, 11.722], [2.15, 1.126, 6.314], [9.974, 0.565, 7.752], [9.91, 5.659, 6.722], [6.497, 2.114, 7.075], [3.11, 4.14, 10.165], [7.138, 0.727, 6.504], [9.234, 0.374, 13.924], [8.919, 4.444, 7.194], [8.658, 4.427, 8.812], [4.135, 9.626, 9.017], [7.378, 3.983, 9.729], [5.275, 8.788, 9.854], [1.535, 4.954, 12.444], [6.092, 4.233, 8.69], [1.969, 1.044, 12.133], [2.488, 2.455, 7.21], [8.942, 10.105, 8.57], [6.124, 3.7, 7.146], [1.508, 7.546, 6.432], [8.492, 1.073, 5.659], [7.073, 4.91, 11.022], [8.726, 0.194, 10.069], [9.696, 6.816, 10.864], [3.309, 4.565, 8.676], [6.03, 0.002, 5.558], [0.724, 1.404, 5.582], [2.883, 2.551, 10.128], [3.554, 2.693, 21.751], [5.304, 3.81, 22.032], [0.058, 5.22, 21.55], [5.298, 5.181, 23.501], [3.517, 9.346, 17.973], [6.94, 0.209, 19.46], [7.161, 5.098, 19.383], [7.057, 1.227, 23.142], [7.055, 10.47, 21.56], [8.772, 9.3, 19.902], [1.803, 10.43, 23.514], [5.808, 3.926, 16.218], [7.052, 7.944, 21.742], [5.334, 9.224, 19.903], [9.994, 3.217, 17.072], [7.006, 9.447, 17.892], [2.005, 7.978, 18.392], [3.499, 0.345, 19.354], [0.131, 5.088, 19.442], [8.24, 2.229, 16.802], [3.543, 5.221, 21.55], [8.679, 8.17, 18.044], [8.808, 3.808, 22.035], [8.801, 5.183, 23.502], [6.208, 1.654, 16.552], [5.275, 4.472, 19.889], [8.81, 10.431, 23.512], [5.305, 10.431, 23.515], [5.302, 9.061, 22.042], [3.376, 4.992, 19.31], [3.551, 10.469, 21.558], [3.258, 7.807, 11.185], [0.057, 2.694, 21.753], [3.548, 6.472, 23.136], [1.805, 3.811, 22.038], [0.015, 0.114, 19.427], [0.056, 10.471, 21.554], [0.051, 7.945, 21.746], [5.308, 2.374, 23.561], [1.797, 7.624, 23.565], [8.694, 1.137, 18.651], [6.85, 6.906, 18.548], [5.283, 1.269, 19.457], [3.556, 1.224, 23.142], [1.824, 3.893, 19.988], [9.352, 6.468, 18.794], [2.941, 0.263, 14.552], [1.807, 2.373, 23.569], [5.302, 7.621, 23.564], [0.117, 9.173, 17.981], [8.853, 4.09, 19.942], [7.05, 6.474, 23.131], [7.509, 3.569, 15.375], [7.047, 5.22, 21.546], [5.303, 8.166, 18.104], [8.803, 9.062, 22.038], [0.057, 1.222, 23.142], [1.791, 9.291, 19.952], [5.317, 8.208, 16.081], [4.742, 0.847, 15.443], [7.059, 2.695, 21.748], [8.798, 7.624, 23.562], [3.589, 1.362, 17.216], [1.659, 6.466, 19.61], [1.8, 9.062, 22.039], [3.55, 7.944, 21.751], [1.778, 2.707, 16.708], [1.578, 7.306, 16.49], [1.801, 5.182, 23.512], [8.806, 2.374, 23.568], [8.893, 1.079, 15.334], [0.051, 6.476, 23.135], [3.822, 3.74, 17.598], [2.054, 8.386, 11.508], [5.602, 5.852, 15.857], [5.895, 10.367, 12.692], [5.921, 0.394, 13.941], [1.153, 4.773, 17.694], [1.217, 6.293, 15.802], [5.898, 7.14, 15.455], [8.834, 7.903, 16.063], [3.074, 2.638, 17.207], [4.452, 2.816, 14.821], [9.318, 4.375, 14.605], [7.014, 3.855, 17.852], [0.794, 3.599, 17.114], [1.154, 0.336, 16.443], [1.655, 1.187, 19.173], [8.518, 9.413, 13.851], [0.876, 5.376, 15.032]]}, "structure_after_r2SCAN": {"cell_angstrom": [10.5, 10.5, 29.0], "elements": "O Si O O O Si Si Si Si O O Si O O O O Si O O O O O O Si O Si O O O O O Si O O O O Si O O Si O O Si O Si Si O O O Si Si Si Si O Si Si O Si O O O Si Si O O O O O O O O O O Hf O O O Hf Hf Hf O O O Hf O O O O Hf Hf Hf Hf O Hf Hf O O O O O Hf Hf O O O Hf Hf Hf O O O O O O O Hf O O O O O O O Hf O O Hf Hf Hf O O Hf O O O O Hf O O O O O O Hf O B O B O O B B O B O Ag O B Ag O O O", "tags": "100111011111110000011000110101110111101010111000010100011101000001110001222211122121211111112122112221212221222211121112211212122111221122112212111111111111111111", "positions_angstrom": [[1.058, 6.62, 12.536], [4.524, 10.298, 6.094], [1.972, 4.996, 6.64], [3.525, 0.143, 10.133], [1.863, 4.863, 11.035], [4.07, 3.253, 13.202], [3.104, 3.962, 7.211], [9.977, 6.274, 12.167], [4.733, 8.163, 11.276], [0.984, 8.494, 10.534], [8.904, 6.828, 13.222], [1.797, 10.477, 13.248], [4.209, 2.049, 12.115], [7.551, 2.479, 10.286], [4.598, 0.019, 7.732], [3.506, 0.895, 5.431], [0.924, 6.164, 7.106], [7.426, 4.479, 6.488], [9.435, 8.549, 8.804], [10.227, 4.634, 12.343], [4.958, 9.314, 12.389], [1.912, 10.171, 7.036], [0.801, 6.593, 8.675], [9.848, 1.529, 6.439], [1.895, 8.999, 12.677], [8.203, 7.971, 14.143], [3.828, 8.836, 5.87], [8.81, 1.304, 12.434], [4.62, 3.964, 6.544], [3.53, 6.845, 17.896], [4.427, 4.494, 10.894], [-0.028, 7.607, 9.639], [3.237, 8.404, 8.389], [6.543, 0.351, 11.514], [5.264, 4.462, 13.169], [2.627, 4.0, 13.223], [3.11, 1.401, 11.055], [7.57, 10.186, 7.688], [6.619, 7.705, 14.029], [2.565, 8.672, 6.915], [0.322, 0.244, 13.891], [9.697, 3.078, 6.845], [7.904, 1.111, 11.09], [5.497, 6.808, 11.714], [5.594, 5.214, 11.705], [2.15, 1.126, 6.314], [9.974, 0.565, 7.752], [9.91, 5.659, 6.722], [6.497, 2.114, 7.075], [3.017, 4.178, 10.181], [7.138, 0.727, 6.504], [9.202, 0.413, 13.738], [8.919, 4.444, 7.194], [8.658, 4.427, 8.812], [4.135, 9.626, 9.017], [7.364, 3.987, 9.716], [5.248, 8.766, 9.846], [1.394, 4.963, 12.639], [6.092, 4.233, 8.69], [1.874, 1.003, 11.997], [2.488, 2.455, 7.21], [8.942, 10.105, 8.57], [6.124, 3.7, 7.146], [1.508, 7.546, 6.432], [8.492, 1.073, 5.659], [7.042, 4.856, 11.064], [8.727, 0.186, 10.056], [9.574, 6.741, 10.686], [3.309, 4.565, 8.676], [6.03, 0.002, 5.558], [0.724, 1.404, 5.582], [2.714, 2.594, 10.084], [3.248, 2.704, 21.146], [4.998, 3.82, 21.427], [-0.249, 5.231, 20.945], [4.991, 5.191, 22.896], [3.254, 9.448, 17.302], [6.595, 0.283, 18.814], [6.921, 5.144, 18.835], [6.75, 1.238, 22.536], [6.748, 10.481, 20.955], [8.476, 9.278, 19.344], [1.496, 10.441, 22.908], [5.58, 4.269, 15.569], [6.745, 7.955, 21.138], [4.99, 9.243, 19.29], [9.845, 3.293, 16.977], [6.742, 9.37, 17.361], [1.67, 7.995, 17.681], [3.173, 0.355, 18.818], [-0.204, 4.968, 18.802], [7.927, 2.282, 16.457], [3.236, 5.231, 20.945], [8.356, 8.099, 17.61], [8.501, 3.819, 21.43], [8.494, 5.194, 22.897], [6.196, 1.278, 16.572], [4.996, 4.501, 19.31], [8.503, 10.442, 22.907], [4.998, 10.442, 22.91], [4.995, 9.072, 21.437], [3.143, 5.089, 18.772], [3.245, 10.48, 20.953], [3.175, 7.762, 11.146], [-0.25, 2.704, 21.148], [3.241, 6.482, 22.531], [1.498, 3.822, 21.434], [-0.299, 0.083, 18.86], [-0.251, 10.482, 20.949], [-0.256, 7.956, 21.14], [5.002, 2.384, 22.956], [1.49, 7.635, 22.96], [8.444, 1.162, 18.249], [6.488, 6.938, 18.089], [4.937, 1.29, 19.079], [3.249, 1.235, 22.536], [1.544, 3.937, 19.297], [8.887, 6.282, 18.279], [2.902, 0.247, 14.393], [1.5, 2.384, 22.964], [4.996, 7.632, 22.958], [-0.209, 9.088, 17.458], [8.539, 3.999, 19.372], [6.743, 6.485, 22.526], [7.232, 3.478, 14.882], [6.74, 5.23, 20.941], [4.998, 8.191, 17.562], [8.496, 9.072, 21.433], [-0.25, 1.233, 22.537], [1.546, 9.288, 19.343], [4.982, 8.654, 15.492], [4.692, 0.472, 15.385], [6.752, 2.705, 21.143], [8.491, 7.634, 22.957], [3.434, 1.525, 16.862], [1.223, 6.484, 18.869], [1.494, 9.072, 21.434], [3.243, 7.955, 21.146], [1.582, 2.754, 16.183], [1.305, 7.074, 15.899], [1.494, 5.192, 22.907], [8.499, 2.385, 22.963], [8.807, 1.109, 15.133], [-0.256, 6.486, 22.53], [3.562, 3.948, 16.974], [1.965, 8.315, 11.495], [5.374, 6.272, 15.453], [5.817, 10.377, 12.578], [5.873, 0.425, 13.818], [0.89, 4.961, 16.838], [1.035, 5.799, 15.623], [5.632, 7.542, 14.946], [8.587, 7.767, 15.681], [2.913, 2.766, 16.656], [4.442, 2.684, 14.693], [9.149, 4.338, 14.417], [6.699, 4.011, 17.229], [0.575, 3.601, 16.541], [1.023, 0.435, 16.167], [1.315, 1.194, 18.594], [8.568, 9.428, 13.55], [0.866, 5.044, 14.524]]}, "run_times": ["melt and quench of 2 cells with the learned potential PET-MAD, 64 runs (162 atoms): 2,825 to 5,617 s each on 4 vCPUs (AMD EPYC, Intel Xeon).", "r²SCAN relaxation, 127 runs (162 atoms): 125 to 1,172 s each on 16 vCPUs (AMD EPYC, Intel Xeon).", "HSE06 single point, 4 runs (162 atoms): 470 to 717 s each on 16 vCPUs (AMD EPYC, Intel Xeon)."]}